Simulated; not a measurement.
{"formula": "PrB4", "space_group": "P4/mbm", "property": "electric field gradients and quadrupole couplings", "method": {"name": "r²SCAN", "program": "our DFT code", "known_error": "In our tests on 74 crystals, 83 quadrupole couplings of various elements lay typically 10% from the measured ones, and within 25% four times in five, though small ones can be far off."}, "notes": ["The gradients are for atoms at rest. Vzz is the tensor's principal value of largest size. A coupling is the size of eQVzz/h, for the isotope's tabulated quadrupole moment Q (Stone, IAEA, INDC(NDS)-0833, 2021). A site's number counts its element's sites in the structure's order.", "In our tests on five metals of lanthanides with 4f in the core, each relaxed in both codes, our DFT code's and VASP's gradients at atoms other than the lanthanide and Pt differed by up to a quarter, and small ones and their asymmetries by more.", "Any hyperfine field from the 4f moments of Pr is left out.", "The remaining notes are on the crystal's structure and ground state.", "Pr is calculated as trivalent, with its 4f electrons held in the core, so their moment and levels are left out. Its PAW file is pslibrary's, regenerated with an added f projector that was set by agreement with VASP."], "structure": {"cell": {"a": 7.276, "c": 4.148}, "sites": [["Pr", "4g", 0.1823, 0.6823, 0], ["B", "4e", 0, 0, 0.2057], ["B", "4h", 0.4114, 0.9114, 0.5], ["B", "8j", 0.0388, 0.1732, 0.5]], "relaxed_in": "r²SCAN", "starting_structure": "a calculated one from the Materials Project"}, "values": {"sites": {"Pr": {"Vzz_1e21_V_per_m2": null}, "B1": {"Vzz_1e21_V_per_m2": -0.74, "asymmetry": 0.0, "Vzz_axis": "along c (towards a neighbouring B)", "isotope": "11B", "quadrupole_coupling_size_MHz": 0.729, "highest_NQR_line_MHz": 0.364}, "B2": {"Vzz_1e21_V_per_m2": 1.2, "asymmetry": 0.07, "Vzz_axis": "along c", "isotope": "11B", "quadrupole_coupling_size_MHz": 1.18, "highest_NQR_line_MHz": 0.589}, "B3": {"Vzz_1e21_V_per_m2": -0.85, "asymmetry": 0.49, "Vzz_axis": "at right angles to c (towards a neighbouring B)", "isotope": "11B", "quadrupole_coupling_size_MHz": 0.839, "highest_NQR_line_MHz": 0.436}}}, "ground_state": {"method": "r²SCAN", "program": "our DFT code", "energy_above_hull_meV_per_atom": 0, "magnetic_order_without_4f_moments": "none"}, "notes_on_the_results": {"notes": ["In 10²¹ V/m², Vzz comes out as +5.87 (asymmetry 0.54) at Pr. That isn't given as a value, since the 4f electrons are frozen as a round shell, which leaves out their own gradient.", "By Löwdin's projections, B1's p orbital along the axis of Vzz holds 0.89 electrons, and the two across it 0.80 each on average; B2's p orbital along the axis of Vzz holds 0.79 electrons, and the two across it 0.89 each on average; B3's p orbital along the axis of Vzz holds 0.89 electrons, and the two across it 0.78 each on average. These counts move charge from anions to cations, so they compare only between sites with like neighbours, and to about 0.03 electron. In our tests an imbalance of under 0.2 electron followed the gradient poorly."]}, "run_times": {"this_property": ["Our DFT code, r²SCAN single point with electric field gradients (20 atoms, 882 k-points): 6 s on 16 vCPUs (AMD EPYC).", "Our DFT code, r²SCAN single point with electric field gradients (20 atoms, 384 k-points): 13 s on 4 vCPUs (AMD EPYC).", "Our DFT code, r²SCAN single point (20 atoms, 384 k-points): 20 s on 4 vCPUs (AMD EPYC).", "Together these used 3.8 vCPU-minutes."]}}